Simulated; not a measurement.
{"formula": "MgCoGe2O6", "space_group": "P-1", "property": "magnetic ground state among collinear orders", "method": {"name": "r²SCAN+U (U = 2.3 eV on Co)", "program": "dft", "known_error": "On oxides and halides with a U in our tests, it told rightly whether a magnet has a net moment or is an antiferromagnet in 158 of 184, missed measured ordered moments by 0.3 μB on average, and gave an order to 10 of 11 that really have none. Its competing phases and elements may have used one too. Put on one zero, their energies agreed within 0.13 meV per atom in nine of ten, but about one magnetic run in fifty ended in another state."}, "notes": ["The moments are spins alone, and a site's is that within a sphere whose radius is about 0.4 of its atom's shortest bond.", "A label such as O2 counts that element's sites, in the structure's order.", "In our tests on oxides, the gap in r²SCAN with a U missed measured ones by 0.5 eV on average, and was about as often too wide as too narrow.", "With a U, an order of the d orbitals can distort a crystal far more than it really does."], "caution": "Some of these results are doubtful; see the notes after them.", "structure": {"cell": {"a": 5.169, "b": 6.581, "c": 6.586, "alpha": 85.66, "beta": 82.48, "gamma": 82.18}, "sites": [["Mg", "2i", 0.2503, 0.2321, 0.2694], ["Co", "2i", 0.2491, 0.5905, 0.9065], ["Ge", "2i", 0.2097, 0.104, 0.7937], ["Ge", "2i", 0.2913, 0.7076, 0.3957], ["O", "2i", 0.099, 0.9316, 0.2907], ["O", "2i", 0.117, 0.6417, 0.625], ["O", "2i", 0.1346, 0.2903, 0.9747], ["O", "2i", 0.3652, 0.5251, 0.2115], ["O", "2i", 0.3852, 0.8744, 0.859], ["O", "2i", 0.3999, 0.2084, 0.5694]], "relaxed_in": "r²SCAN+U (U = 2.3 eV on Co)", "starting_structure": "a calculated one from the Materials Project"}, "values": {"magnetic_order": "antiferromagnetic", "kind_of_order_is_decided_in_this_method": true, "net_moment_μB_per_formula_unit": 0.0, "site_moments_μB": {"Co": [2.61, -2.61], "O2": [0.03, -0.03], "O4": [0.05, -0.05], "O3": [0.05, -0.05]}, "list_of_orders": [{"order": "the ground state's order (spins opposed in none of the Co–Co pairs at 3.06 Å, all at 5.77 Å and all at 5.80 Å)", "energy_meV_per_magnetic_atom": -2.0}, {"order": "spins opposed in none of the Co–Co pairs at 3.06 Å, all at 5.77 Å and none at 5.80 Å", "energy_meV_per_magnetic_atom": -1.1}, {"order": "spins opposed in none of the Co–Co pairs at 3.06 Å, none at 5.77 Å and all at 5.80 Å", "energy_meV_per_magnetic_atom": -1.1}, {"order": "spins opposed in half of the Co–Co pairs at 3.06 Å, all at 5.77 Å and all at 5.80 Å", "energy_meV_per_magnetic_atom": -0.3}, {"order": "parallel spins", "energy_meV_per_magnetic_atom": 0}, {"order": "spins opposed in all of the Co–Co pairs at 3.06 Å, all at 5.77 Å and all at 5.80 Å", "energy_meV_per_magnetic_atom": 3.1}]}, "ground_state": {"method": "r²SCAN+U", "program": "dft", "energy_above_hull_meV_per_atom": 8}, "notes_on_the_results": {"notes": ["By their coarse meshes of k-points, the list's energies can be several meV off.", "The crystal's structure is within 0.1 Å of space group C2/c.", "The crystal's relaxation began in space group C2/c with 20 atoms in the primitive cell, and didn't keep that symmetry.", "Spins are parallel out to 5.17 Å, and opposed in all of the Co–Co pairs at 5.77 Å and in all at 5.80 Å. The spins form alternating (011) layers, 4.7 Å apart.", "This is the lowest state found from 17 collinear starts. The list's distances and energies, per Co, are from rougher runs with fewer k-points, on the structure relaxed from parallel spins. With the full k-points, and relaxed only where that promised a gain, this state lies 2.0 meV per Co below parallel spins. Relaxing this order promised next to no gain, so its structure is the one to which the parallel start relaxed. The list leaves out further states, from +0.7 up.", "The electrons with a U may settle in several states, and this is the lowest that a search found in this cell. The orbitals with a U have less symmetry than the starting structure, and the atoms were free to follow. A run that starts from free atoms' orbitals, with high parallel spins, ends instead in another insulating state. That lies 4 meV per atom above the lowest state that a search of the orbitals finds, with both on a starting guess that a learned potential had relaxed and DFT hadn't."]}}